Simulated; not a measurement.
{"material": "amorphous SiO₂/largely crystalline HfO₂ with an oxide layer of 75% Mo and 25% P", "family": "dipole layers between amorphous silica and largely crystalline hafnia", "design": {"dopant": "Mo", "codopant": "P", "share": 25}, "added_cations_1e14_per_cm2": {"Mo": 5.44, "P": 1.81}, "method": "Learned potentials made this structure. NEP89 quenched the two films, and PET-MAD relaxed them, and then, with every mass set to 25 u, melted the middle of the stack at 5000 K, held it at 3200 K for 4.5 ps, cooled it to 1400 K in 9 ps and then to 100 K, and relaxed it. r²SCAN at 500 eV (PAW, Γ point, dipole correction) then relaxed it for up to 12 steps, towards 0.12 eV/Å. Atoms tagged 0 stayed where the potentials put them, and those tagged 2 moved as one body. The undoped stacks' and crystalline oxides' values were calculated beforehand in the DFT code, with the same PAW files. A threshold shift is the vacuum step of a blank, which is the same stack with a layer of HfO₂, less this stack's. In trials with P alone, no chain of bonds joined the silica to the hafnia in 3 of 16 cells. The shift of such a cell is that of two separate faces with the oxide between them, and not of a bonded gate stack.", "check_against_measurements": "This method missed its check: for six elements, differences between mean shifts were 0.32 V off, where 0.25 was allowed and predicting no change gives 0.44. That supports a large change's direction, and not its size. The other quantities are unchecked. No measured shift was compared for Mo. No measured shift was compared for P.", "limits": "There is no silicon channel, gate metal or fixed charge, and the layer was put at the interface by hand. The potentials have no explicit long-range electrostatics. PET-MAD's energies favour large dipoles more than r²SCAN's do, so it probably exaggerates differences between layers. The slab's free faces can set its gap. The melt's height is fixed by an assumed volume for each oxide, which the added thickness mostly repeats.", "note": "This is one small glass. Its step scatters from glass to glass by 0.6 to 1.2 V, depending on the layer, so only the mean of many is a prediction. A state's shares are as the DFT code divides it among the atoms, and another division would give other shares.", "zero_of_the_shifts": "The blank only adds HfO₂ to HfO₂, which should shift nothing, yet its vacuum step lies 0.26 ± 0.05 V from that of the stack with no layer, for an unknown cause. So the zero of these shifts is unsure by about that much, and those from the blank were mostly more negative than the measured ones. This layer's mean shift is negative from the blank and positive from the stack with no layer, so the calculation doesn't show which way it moves a threshold.", "r2SCAN": {"vacuum_step_hafnia_less_silica_eV": -0.711, "slab_gap_eV": 2.019, "highest_filled_state_shares": {"Si": 0.0, "O": 0.97, "Hf": 0.01, "Mo": 0.02, "P": 0.0}, "lowest_empty_state_shares": {"Si": 0.02, "O": 0.36, "Hf": 0.0, "Mo": 0.62, "P": 0.0}, "threshold_shift_V": -0.89, "largest_force_left_eV_per_angstrom": 0.111, "dopants": {"Mo": {"effective_coordination_number": 3.89, "oxygen_bond_angstrom": 1.779, "share_of_its_oxygens_on_Si": 0.2, "share_of_its_oxygens_on_Hf": 0.36}, "P": {"effective_coordination_number": 3.97, "oxygen_bond_angstrom": 1.536, "share_of_its_oxygens_on_Si": 0.25, "share_of_its_oxygens_on_Hf": 0.5}}, "Si_O_Si_bridges": 44, "oxygens_on_one_Si": 8, "O_O_bonds": 0}, "structure_from_the_learned_potentials": {"cell_angstrom": [10.5, 10.5, 30.0], "elements": "Si Si Si Si O Si O O O O O O O O Si O Si O O O O Si Si O Si O Si Si O Si O Si O O Si O O Si Si O Si O O O Si O Si O O O O O O O O Si O O O Si O O O O O O Si O O O Si O O O O Hf Hf Hf O O Hf O Hf O Hf O O Hf O O Hf Hf O O Hf Hf O O Hf Hf O O O O Hf O O Hf O Hf O O Hf O O O O O O O Hf O O O O Hf Hf O O O O O Hf Hf O O O O O O O O Hf Hf O O O Mo O O O O P O O Mo Mo O O Mo Mo O O O O O O Mo P O O O O O O", "tags": "1011010101001010100110011001000000101001000111001101111100101101010111101222222221111221111221211111112211122121212122121112112122111222121222221111111111111111111111111111111", "positions_angstrom": [[5.54, 9.962, 12.675], [0.029, 0.477, 5.994], [4.443, 1.176, 10.691], [1.531, 1.058, 9.696], [0.359, 4.674, 5.355], [8.286, 2.799, 11.214], [9.82, 3.483, 7.377], [8.164, 0.994, 15.182], [0.684, 6.24, 7.565], [6.859, 9.543, 11.76], [0.181, 1.954, 5.343], [3.672, 9.9, 7.647], [10.339, 7.492, 9.914], [10.15, 7.222, 5.366], [4.392, 3.893, 9.286], [7.643, 7.976, 5.444], [10.316, 6.161, 8.945], [6.54, 6.491, 7.242], [8.519, 3.264, 5.074], [5.048, 0.019, 9.71], [1.517, 8.472, 11.871], [5.299, 6.483, 8.254], [2.772, 0.63, 7.045], [5.372, 6.197, 13.643], [8.23, 10.114, 11.115], [7.267, 3.893, 7.297], [9.726, 9.904, 8.515], [3.843, 5.796, 13.075], [4.418, 3.445, 7.746], [9.18, 8.419, 5.871], [9.658, 9.838, 5.195], [4.358, 3.107, 6.175], [4.987, 6.878, 5.163], [2.139, 1.494, 8.273], [1.42, 3.871, 10.406], [1.559, 10.446, 6.203], [4.24, 9.025, 12.343], [0.732, 6.16, 5.935], [6.57, 6.749, 5.654], [5.322, 8.012, 8.808], [3.713, 6.039, 5.826], [9.44, 8.628, 7.49], [3.912, 6.239, 7.43], [4.917, 2.63, 10.153], [4.31, 9.258, 9.003], [3.419, 6.656, 11.76], [8.556, 4.02, 8.252], [9.779, 0.637, 7.439], [5.098, 0.956, 12.147], [7.866, 5.372, 13.745], [2.232, 6.563, 5.433], [0.75, 2.403, 10.156], [5.285, 5.277, 9.373], [9.503, 9.309, 11.733], [8.368, 3.215, 9.652], [0.008, 8.072, 11.459], [7.074, 5.351, 5.004], [8.817, 5.601, 8.574], [9.545, 3.406, 12.096], [9.993, 3.36, 5.766], [0.445, 5.007, 9.883], [2.807, 0.937, 10.713], [3.708, 4.437, 5.478], [0.562, 10.246, 9.467], [3.584, 1.677, 6.086], [1.449, 3.981, 12.055], [7.146, 3.866, 5.672], [2.87, 4.126, 9.793], [3.152, 8.644, 9.952], [8.433, 9.939, 9.498], [3.092, 8.226, 11.523], [5.812, 2.971, 5.442], [9.463, 10.07, 19.608], [0.679, 6.638, 24.944], [7.682, 6.637, 24.936], [4.182, 0.018, 23.466], [5.931, 2.683, 24.566], [7.681, 0.02, 23.468], [5.931, 4.154, 23.174], [9.433, 6.682, 22.981], [9.43, 2.682, 24.573], [5.811, 1.33, 16.483], [4.172, 9.366, 19.552], [7.564, 0.397, 21.316], [0.884, 9.473, 19.52], [5.932, 6.681, 22.981], [9.432, 4.154, 23.182], [4.265, 4.216, 19.74], [7.764, 6.025, 16.605], [4.338, 5.476, 21.289], [7.462, 9.552, 19.214], [7.682, 5.268, 23.463], [7.677, 3.83, 24.994], [2.657, 3.077, 19.27], [0.682, 5.27, 23.469], [0.91, 4.358, 19.301], [4.195, 2.786, 21.154], [2.462, 3.432, 15.453], [1.467, 5.239, 15.693], [2.352, 1.684, 20.779], [0.759, 4.451, 17.378], [5.753, 0.218, 19.356], [2.428, 1.434, 22.984], [2.43, 9.406, 23.182], [9.398, 1.273, 20.791], [0.725, 0.303, 21.336], [0.783, 9.02, 17.546], [0.679, 0.02, 23.469], [5.933, 1.431, 22.983], [6.052, 6.996, 20.889], [2.427, 6.685, 22.985], [9.536, 5.428, 19.298], [4.181, 5.269, 23.465], [7.641, 5.665, 21.37], [4.183, 6.635, 24.939], [7.73, 8.208, 21.02], [9.43, 9.405, 23.177], [4.182, 3.828, 24.992], [4.146, 0.237, 21.325], [5.932, 9.403, 23.177], [5.753, 1.441, 20.93], [4.19, 8.005, 21.138], [6.162, 5.632, 19.066], [0.681, 1.388, 24.944], [0.422, 2.602, 20.309], [9.302, 6.803, 20.878], [2.431, 2.682, 24.569], [2.488, 8.168, 19.313], [7.68, 9.079, 24.994], [0.678, 9.08, 24.995], [0.534, 7.966, 20.832], [0.743, 5.46, 21.269], [2.422, 6.873, 20.865], [2.43, 7.933, 24.57], [4.182, 9.077, 24.993], [0.681, 3.831, 24.996], [10.346, 6.585, 15.414], [7.681, 1.388, 24.943], [2.65, 5.51, 19.393], [4.18, 1.386, 24.938], [2.431, 4.155, 23.18], [9.43, 1.434, 22.987], [5.932, 7.931, 24.566], [9.43, 7.932, 24.567], [2.207, 8.865, 15.127], [4.425, 4.301, 12.574], [2.704, 5.8, 14.16], [6.813, 0.163, 15.783], [3.834, 9.254, 17.421], [7.02, 3.525, 11.926], [7.368, 9.596, 17.195], [8.099, 1.426, 18.829], [7.574, 2.819, 19.16], [6.046, 3.544, 14.685], [6.005, 2.904, 19.329], [1.932, 1.774, 15.033], [2.347, 8.478, 16.76], [8.093, 3.007, 20.607], [8.376, 7.456, 18.825], [6.172, 4.479, 13.321], [7.852, 5.814, 18.268], [8.307, 8.071, 14.37], [0.68, 2.066, 13.499], [2.468, 0.262, 19.408], [3.275, 0.878, 14.549], [7.997, 3.822, 18.109], [8.305, 1.212, 11.41], [9.137, 6.648, 14.11], [0.302, 3.465, 12.989], [0.102, 4.434, 14.122], [2.434, 6.669, 16.777], [5.852, 8.238, 19.261], [10.023, 6.88, 12.49], [5.92, 9.932, 14.234], [1.206, 1.042, 16.379]]}, "structure_after_r2SCAN": {"cell_angstrom": [10.5, 10.5, 30.0], "elements": "Si Si Si Si O Si O O O O O O O O Si O Si O O O O Si Si O Si O Si Si O Si O Si O O Si O O Si Si O Si O O O Si O Si O O O O O O O O Si O O O Si O O O O O O Si O O O Si O O O O Hf Hf Hf O O Hf O Hf O Hf O O Hf O O Hf Hf O O Hf Hf O O Hf Hf O O O O Hf O O Hf O Hf O O Hf O O O O O O O Hf O O O O Hf Hf O O O O O Hf Hf O O O O O O O O Hf Hf O O O Mo O O O O P O O Mo Mo O O Mo Mo O O O O O O Mo P O O O O O O", "tags": "1011010101001010100110011001000000101001000111001101111100101101010111101222222221111221111221211111112211122121212122121112112122111222121222221111111111111111111111111111111", "positions_angstrom": [[5.502, 9.903, 12.596], [0.029, 0.477, 5.994], [4.428, 1.166, 10.678], [1.522, 1.055, 9.691], [0.359, 4.674, 5.355], [8.252, 2.765, 11.189], [9.82, 3.483, 7.377], [8.122, 0.935, 14.95], [0.684, 6.24, 7.565], [6.827, 9.489, 11.69], [0.181, 1.954, 5.343], [3.672, 9.9, 7.647], [10.312, 7.498, 9.888], [10.15, 7.222, 5.366], [4.386, 3.891, 9.283], [7.643, 7.976, 5.444], [10.312, 6.161, 8.938], [6.54, 6.491, 7.242], [8.519, 3.264, 5.074], [5.029, 0.006, 9.701], [1.486, 8.425, 11.832], [5.299, 6.483, 8.254], [2.772, 0.63, 7.045], [5.309, 6.185, 13.537], [8.202, 10.087, 11.087], [7.267, 3.893, 7.297], [9.726, 9.904, 8.515], [3.805, 5.778, 12.956], [4.418, 3.445, 7.746], [9.18, 8.419, 5.871], [9.658, 9.838, 5.195], [4.358, 3.107, 6.175], [4.987, 6.878, 5.163], [2.139, 1.494, 8.273], [1.409, 3.867, 10.383], [1.559, 10.446, 6.203], [4.198, 8.99, 12.248], [0.732, 6.16, 5.935], [6.57, 6.749, 5.654], [5.313, 8.007, 8.817], [3.713, 6.039, 5.826], [9.44, 8.628, 7.49], [3.912, 6.239, 7.43], [4.901, 2.616, 10.137], [4.295, 9.249, 8.993], [3.408, 6.617, 11.611], [8.556, 4.02, 8.252], [9.779, 0.637, 7.439], [5.098, 0.919, 12.119], [7.784, 5.374, 13.631], [2.232, 6.563, 5.433], [0.737, 2.402, 10.128], [5.287, 5.27, 9.367], [9.484, 9.303, 11.708], [8.359, 3.198, 9.634], [-0.029, 8.053, 11.44], [7.074, 5.351, 5.004], [8.817, 5.601, 8.574], [9.52, 3.361, 12.05], [9.993, 3.36, 5.766], [0.439, 5.01, 9.872], [2.793, 0.93, 10.709], [3.708, 4.437, 5.478], [0.556, 10.244, 9.463], [3.584, 1.677, 6.086], [1.423, 3.966, 12.027], [7.146, 3.866, 5.672], [2.858, 4.121, 9.771], [3.093, 8.643, 9.886], [8.419, 9.931, 9.472], [3.048, 8.187, 11.445], [5.812, 2.971, 5.442], [9.287, 10.052, 19.339], [0.493, 6.61, 24.652], [7.496, 6.61, 24.645], [3.996, -0.009, 23.174], [5.745, 2.656, 24.275], [7.495, -0.007, 23.176], [5.745, 4.126, 22.882], [9.248, 6.655, 22.689], [9.244, 2.655, 24.281], [5.779, 1.309, 16.275], [4.001, 9.35, 19.286], [7.384, 0.356, 21.021], [0.7, 9.458, 19.243], [5.746, 6.654, 22.689], [9.246, 4.126, 22.891], [4.08, 4.188, 19.448], [7.649, 6.022, 16.31], [4.173, 5.447, 20.992], [7.288, 9.508, 19.011], [7.496, 5.241, 23.172], [7.491, 3.803, 24.702], [2.465, 3.054, 19.012], [0.496, 5.243, 23.177], [0.73, 4.326, 19.068], [4.029, 2.769, 20.863], [2.487, 3.468, 15.353], [1.403, 5.247, 15.544], [2.181, 1.65, 20.502], [0.6, 4.421, 17.14], [5.586, 0.192, 19.084], [2.242, 1.407, 22.692], [2.244, 9.379, 22.891], [9.214, 1.253, 20.506], [0.545, 0.276, 21.047], [0.619, 9.042, 17.256], [0.493, -0.007, 23.178], [5.747, 1.403, 22.692], [5.861, 6.949, 20.603], [2.242, 6.657, 22.694], [9.343, 5.36, 19.035], [3.995, 5.242, 23.173], [7.454, 5.629, 21.077], [3.997, 6.608, 24.648], [7.548, 8.173, 20.76], [9.244, 9.378, 22.886], [3.996, 3.801, 24.7], [3.97, 0.23, 21.038], [5.746, 9.375, 22.885], [5.588, 1.433, 20.636], [4.002, 7.98, 20.862], [5.992, 5.613, 18.755], [0.495, 1.361, 24.652], [0.23, 2.574, 20.046], [9.114, 6.766, 20.593], [2.245, 2.655, 24.278], [2.31, 8.164, 19.029], [7.494, 9.052, 24.702], [0.492, 9.053, 24.703], [0.343, 7.929, 20.528], [0.561, 5.431, 20.984], [2.238, 6.858, 20.572], [2.244, 7.906, 24.279], [3.996, 9.05, 24.702], [0.495, 3.803, 24.705], [10.255, 6.604, 15.326], [7.495, 1.36, 24.651], [2.468, 5.489, 19.118], [3.994, 1.359, 24.647], [2.245, 4.128, 22.889], [9.245, 1.406, 22.695], [5.746, 7.904, 24.275], [9.244, 7.904, 24.275], [2.094, 8.891, 14.853], [4.376, 4.273, 12.51], [2.614, 5.81, 13.982], [6.782, 0.125, 15.609], [3.687, 9.296, 17.152], [6.979, 3.479, 11.882], [7.309, 9.536, 16.993], [7.935, 1.417, 18.527], [7.376, 2.793, 18.859], [6.011, 3.544, 14.644], [5.808, 2.87, 18.991], [2.018, 1.786, 14.924], [2.202, 8.526, 16.498], [7.846, 2.967, 20.328], [8.23, 7.399, 18.579], [6.126, 4.448, 13.258], [7.69, 5.776, 17.982], [8.226, 8.11, 14.255], [0.676, 2.048, 13.454], [2.288, 0.244, 19.131], [3.363, 0.934, 14.377], [7.813, 3.798, 17.812], [8.261, 1.181, 11.382], [9.031, 6.664, 14.052], [0.271, 3.434, 12.943], [0.029, 4.412, 14.056], [2.339, 6.72, 16.557], [5.669, 8.205, 18.993], [9.953, 6.864, 12.449], [5.857, 9.809, 14.15], [1.398, 0.984, 16.281]]}, "run_times": ["melt and quench of 2 cells with the learned potential PET-MAD, 64 runs (175 atoms): 2,249 to 5,786 s each on 4 vCPUs (AMD EPYC, Intel Xeon).", "r²SCAN relaxation, 127 runs (175 atoms): 171 to 1,363 s each on 16 vCPUs (AMD EPYC, Intel Xeon).", "HSE06 single point, 3 runs (175 atoms): 626 to 751 s each on 16 vCPUs (AMD EPYC).", "r²SCAN relaxation (175 atoms): 1,046 s on 16 vCPUs (Intel Xeon)."]}